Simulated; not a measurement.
{"title": "SiH₂(g) → SiH₂*, at an atom of a step's edge and the lower terrace's nearest (bare C and bare Si) on otherwise H-covered 4H-SiC(0001) with bilayer steps", "sort": "addition to dangling bonds", "process": "epitaxy on 4H-SiC from the vapour, or its doping, pretreatment or contamination", "equation": "SiH₂(g) → SiH₂*", "surface": "H-covered 4H-SiC(0001) with bilayer steps: the face that ends in Si, with a strip of the top bilayer, four zigzag chains wide, that runs along ⟨11-20⟩ and repeats every eight. The slab is two atomic layers thinner between the strips. The site is at the edge that ends in atoms with one dangling bond each. At the other edge, a top atom of Si is bonded to the lower terrace, and one of C bears two H. The terraces are far narrower than an off-axis wafer's, and only one of the polytype's two sorts of bilayer is on top. Each dangling bond bears H, except at the reacting site. The site is an atom of a step's edge and the lower terrace's nearest (C and Si), which are bare. What it costs to uncover a site isn't counted. In the equation, * marks a group on the surface.", "molecules": ["silylene"], "series": [{"series": "addition to dangling bonds, as the reaction changes (crystal: 4H-SiC; face: (0001) with bilayer steps; cover of the other sites: H; at an atom of a step's edge and the lower terrace's nearest (bare C and bare Si))", "what_changes": "the reaction", "here": "SiH₂(g) → SiH₂*"}, {"series": "addition to dangling bonds, as the site changes (reaction: SiH₂(g) → SiH₂*; crystal: 4H-SiC; face: (0001) with bilayer steps; cover of the other sites: H)", "what_changes": "the site", "here": "at an atom of a step's edge and the lower terrace's nearest (bare C and bare Si)"}, {"series": "addition to dangling bonds, as the face changes (reaction: SiH₂(g) → SiH₂*; crystal: 4H-SiC; cover of the other sites: H; site: an atom of a step's edge and the lower terrace's nearest)", "what_changes": "the face", "here": "(0001) with bilayer steps, at an atom of a step's edge and the lower terrace's nearest (bare C and bare Si)"}], "method": {"slab": "The slab has 6 atomic layers, and was built at the bulk's r²SCAN+rVV10 lattice constants. Its lowest two layers are held, as is the underside's ending of H. The top's reconstruction and cover were chosen, and weren't tested against others. For this record DFT relaxed all but the 96 held atoms of the slab's 222 (Si₈₀C₈₀H₆₂), in a periodic cell of 12.30 by 21.30 Å at 90° (2.62 nm²) that is 22.5 Å high.", "dft": "Plane-wave PAW DFT in our DFT code, with a cutoff of 510 eV (around which the plane waves fade out), the single k-point (0.25, 0.25), Gaussian smearing of 0.02 eV and a dipole correction. Each gas is one molecule in a box, at the same cutoff. Structures were converged on r²SCAN+rVV10's own forces, to 0.03 eV/Å unless a doubt says otherwise, by our optimiser, in which a learned potential only chooses the next point. Each energy is then a single point with a search for lower electronic states, magnetic ones included. The values in HSE06-D3(BJ), rev-vdW-DF2 and RPBE are such single points on r²SCAN+rVV10's structures, and not those methods' own minima or saddles. RPBE has no dispersion term, so can put a state that dispersion binds, as it does a large adsorbed molecule, far too high.", "search": "Paths were searched with the potential PET-MAD (PET-MAD-S 1.6, learned from r²SCAN without spin), with D3(BJ) added. From 1 choice of reacting atoms it relaxed 95 poses with the bonds half made, tried to climb from 3 of them to saddles, and drove the bonds from 10 other starts, and found 10 paths, repeats included. DFT puts this surface lowest with opposed spins on its two bare atoms, but the potential knows no spin and searched on the closed shell's structure, so a radical's route could have been missed. One of the lowest paths was then tried in DFT. A lower path, or another reaction altogether, may exist. Any barrier between the gas and the path's start wasn't searched for in DFT.", "zero_point_terms": "They are harmonic, from the vibrations of 13 atoms at and around the reacting bonds, with all the others held. Each is for r²SCAN+rVV10's own states, and needn't suit a method whose value is between others."}, "known_errors": ["This sort of step missed our check against measurements. Against the measured activation energy of acetylene's sticking on Si(001), with zero-point terms added and the lowest of our mechanisms, r²SCAN+rVV10 was 0.50 eV too low (311% of its size). On the same structures the error was 0.48 eV (302%) in HSE06-D3(BJ), 0.41 eV (255%) in rev-vdW-DF2, 0.01 eV (6%) in RPBE. An apparent activation energy of sticking is only a rough measure of the saddle's energy from the gas.", "In 94 random steps of this kind, a second search with two to four times the tries found a path more than 0.1 eV lower, or one with no barrier, in 6, where barriers averaged 1.0 eV. Six slower ones hadn't ended, and neither search can find a mechanism that wasn't among its routes.", "On our structures, mostly of non-metals, VASP's single points repeated 133 of r²SCAN+rVV10's barriers to 0.008 eV on average (1% of their mean size), and 159 reaction energies to 0.012 eV (1%). A finer k-mesh moved such values by under 0.01 eV on average (under 1%), and by 0.17 eV at most.", "Energies are electronic ones, extrapolated to no smearing, with no zero-point, thermal or entropy terms and no spin–orbit coupling. They hold for this slab and coverage, and the slab's size wasn't varied for this case."], "doubts": ["Some of these results are doubtful; see the notes after them."], "reacting_bonds": {"site_and_mechanism": "the Si atom bridges the two sites", "bonds_to_form": ["Si223–C30", "Si223–Si50"]}, "outcome": "No barrier was found along this path. DFT followed it downhill to the reacted state. It starts 0.35 eV below the reactants apart, with the gas's nearest atom 3.1 Å from one of the surface's.", "values": [{"quantity": "barrier from the path's start to its end", "definition": "No saddle was found, in r²SCAN+rVV10. The other methods didn't test that.", "eV": {"r²SCAN+rVV10": 0.0}}, {"quantity": "reaction energy", "definition": "The energy of the path's end less that of the reactants apart. It's negative where the step releases energy. The product is the minimum in which this path ends, and may not be the lowest.", "eV": {"r²SCAN+rVV10": -5.32, "HSE06-D3(BJ)": -5.68, "rev-vdW-DF2": -5.17, "RPBE": -4.54}, "agreement": "The slab's 3 methods with dispersion agree on the sign, and span 0.51 eV, or 10% of r²SCAN+rVV10's value. RPBE, without dispersion, has the same sign as r²SCAN+rVV10.", "zero_point_term_to_add_eV": {"r²SCAN+rVV10": 0.21}}], "states": {"about": "All of these are r²SCAN+rVV10's, unless a key names another method. An atom's number is its place in the cell, and a bonded neighbour is any atom within about 1.3 times the sum of the covalent radii, which at a saddle can be a mere contact. Energies count from the surface before the step, with any arriving gas far away. Stiff vibrations are the harmonic ones above 1300 cm⁻¹, of the atoms around the reacting bonds alone. Bader's charges are left out where their basins were doubtful, and on a slab with covalent bonds between like atoms, where their signs can mislead. Löwdin's are on another scale, and are too positive by the electrons that their orbitals miss, as their mean shows. Atoms' moments are Hirshfeld's. A slab's gap and edges are those of the whole thin slab at its k-points, surface states and underside included, so they aren't the material's own. Those points omit Γ, so they can overstate even the slab's gap, and serve only to compare states. Where a molecule has no bound empty level, its LUMO is a state of its box. The dipole is the whole cell's, and is positive where its positive end is on top.", "in_order": [{"state": "the surface before the step", "is": "a minimum", "stiff_vibrations_per_cm": [2176, 2184], "bonded_neighbours_Å": {"C30": "Si46 1.84, Si14 1.84, Si15 1.85", "Si50": "C82 1.88, C86 1.88, C85 1.88"}, "loewdin_charges_e": {"C30": -0.8, "Si50": 0.83, "mean of all atoms": 0.04}, "moments_muB": {"cell": 0.0, "C30": 0.57, "Si50": -0.55}, "gap_eV": {"r²SCAN+rVV10": 1.09, "HSE06-D3(BJ)": 1.58}, "band_edges_from_the_vacuum_eV": {"r²SCAN+rVV10": {"highest_filled": -5.36, "lowest_empty": -4.27}, "HSE06-D3(BJ)": {"highest_filled": -5.56, "lowest_empty": -3.98}}, "dipole_e_Å": -2.43}, {"state": "the arriving gas", "is": "a molecule of SiH₂", "stiff_vibrations_per_cm": [2040, 2044], "bonded_neighbours_Å": {"Si223": "H225 1.52, H224 1.52"}, "loewdin_charges_e": {"Si223": 0.29, "mean of all atoms": 0.05}, "homo_lumo_gap_eV": {"r²SCAN+rVV10": 2.58, "HSE06-D3(BJ)": 3.01}}, {"state": "the path's start", "is": "no minimum, but the point from which DFT's free relaxation began, as the potential's search placed it", "energy_eV": -0.35, "lengths_Å": {"Si223–C30": 3.84, "Si223–Si50": 4.53}}, {"state": "the path's end", "is": "a minimum", "energy_eV": -5.32, "lengths_Å": {"Si223–C30": 1.94, "Si223–Si50": 2.5}, "stiff_vibrations_per_cm": [2176, 2182, 2188, 2227], "bonded_neighbours_Å": {"C30": "Si46 1.89, Si14 1.89, Si15 1.91, Si223 1.94", "Si50": "C82 1.89, C86 1.89, C85 1.93, Si223 2.50", "Si223": "H224 1.48, H225 1.49, C30 1.94, Si50 2.50"}, "loewdin_charges_e": {"C30": -0.97, "Si50": 0.82, "Si223": 0.51, "mean of all atoms": 0.04}, "gap_eV": {"r²SCAN+rVV10": 3.26, "HSE06-D3(BJ)": 3.88}, "dipole_e_Å": -2.41}]}, "structures": {"about": "Positions in Å of the reacting groups and the atoms that hold them, with the vacuum along +z. The slab is periodic in its plane, so two bonded atoms may be printed a cell apart. The minima and saddles are r²SCAN+rVV10's.", "the path's start": "Si14 3.07 8.80 12.76; Si15 6.15 8.79 12.76; C30 4.61 9.54 12.07; Si46 4.62 9.76 10.24; Si50 3.09 12.41 10.17; C82 3.07 10.63 9.60; C85 1.54 13.32 9.61; C86 4.62 13.32 9.61; Si223 3.82 12.29 14.64; H224 4.66 13.52 14.96; H225 4.79 11.34 15.34", "the path's end": "Si14 3.03 8.79 12.73; Si15 6.07 8.89 12.75; C30 4.51 9.80 12.11; Si46 4.59 9.75 10.23; Si50 3.15 12.36 10.29; C82 3.06 10.62 9.58; C85 1.58 13.30 9.65; C86 4.63 13.31 9.60; Si223 3.92 11.60 12.54; H224 4.94 12.44 13.19; H225 2.84 11.51 13.56"}, "notes_on_the_results": {"doubts": ["The single point of the arriving gas has a force of 0.24 eV/Å, where the run that made its structure had 0.01."]}, "run_times": ["relaxations with the learned potential PET-MAD and D3(BJ) (222 atoms): 46 s on 8 vCPUs (AMD EPYC).", "r²SCAN+rVV10 relaxation in our DFT code, with the learned potential PET-MAD choosing the steps, 4 runs (222 to 225 atoms): 60 to 862 s each on 16 vCPUs (AMD EPYC).", "r²SCAN+rVV10 single point in our DFT code, with a search for lower electronic states, 6 runs (222 to 225 atoms): 210 to 486 s each on 16 vCPUs (AMD EPYC, Intel Xeon).", "search for the step's paths with the learned potential PET-MAD and D3(BJ) (225 atoms): 1,533 s on 16 vCPUs (AMD EPYC).", "r²SCAN+rVV10 relaxation of a molecule in our DFT code, with the learned potential PET-MAD choosing the steps (3 atoms): 16 s on 8 vCPUs (AMD EPYC).", "r²SCAN+rVV10 single point of a molecule in our DFT code, with a search for lower electronic states (3 atoms): 55 s on 8 vCPUs (AMD EPYC).", "r²SCAN+rVV10 search for saddles and their ends in our DFT code, with the learned potential PET-MAD choosing the steps (225 atoms): 1,118 s on 16 vCPUs (AMD EPYC).", "rev-vdW-DF2 single point of a molecule in our DFT code, with a search for lower electronic states (3 atoms): 14 s on 8 vCPUs (AMD EPYC).", "RPBE single point of a molecule in our DFT code, with a search for lower electronic states (3 atoms): 8 s on 8 vCPUs (AMD EPYC).", "HSE06-D3(BJ) single point of a molecule in our DFT code, with a search for lower electronic states (3 atoms): 20 s on 8 vCPUs (AMD EPYC).", "rev-vdW-DF2 single point in our DFT code, with a search for lower electronic states, 2 runs (222 to 225 atoms): 94 to 191 s each on 16 vCPUs (AMD EPYC).", "RPBE single point in our DFT code, with a search for lower electronic states, 2 runs (222 to 225 atoms): 111 to 183 s each on 16 vCPUs (AMD EPYC, Intel Xeon).", "HSE06-D3(BJ) single point in our DFT code, with a search for lower electronic states, 2 runs (222 to 225 atoms): 23 to 29 s each on one H200.", "r²SCAN+rVV10 force constants by finite differences in our DFT code, 2 runs (222 to 225 atoms): 888 to 3,196 s each on 16 vCPUs (AMD EPYC).", "r²SCAN+rVV10 force constants by finite differences in our DFT code (3 atoms): 43 s on 8 vCPUs (AMD EPYC)."]}